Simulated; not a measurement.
{"formula": "Li5AuO4", "space_group": "C2/m", "property": "refractive index and optical absorption", "method": {"name": "r²SCAN by independent particles, moved to HSE06's gap, without excitons, local fields, phonons or spin–orbit coupling", "program": "dft", "known_error": "In our tests on 54 crystals with direct gaps over 1.2 eV, it missed the refractive index measured below the gap by 3% on average, while Abbe numbers were about a quarter too high, and absorption near the edge was often only half the measured."}, "notes": ["If p, d or f levels of Au form a band edge, spin–orbit coupling mixes them, which can brighten a weak or forbidden transition, though not one that parity forbids, and can shrink the spread between polarisations.", "If this gap lies between the filled and the empty d levels of Au, excitations within that shell can absorb light far below it.", "The onsets share the error of HSE06's gap. In our one test on a compound with trivalent Cu, Ag or Au, the mixed-valent AgO, HSE06's gap was a few tenths of an eV narrower than the measured one, though it often overstates other metals' gaps between d levels.", "Coordinates of k are in the reciprocal axes of the conventional cell.", "The remaining notes are on the crystal's structure and ground state.", "In our tests on compounds of Rh, Ir, Pd, Pt or Au with oxygen or a halogen, the gap in r²SCAN was typically 30 to 50% narrower than HSE06's, which may itself be too wide."], "caution": "Some of these results are doubtful; see the notes after them.", "values": {"refractive_index_at_long_wavelengths": 1.9, "electronic_permittivity": 3.62, "refractive_index_at_589_nm": 1.96, "refractive_index_at_589_nm_by_polarisation": {"at 39° from a": 1.72, "along b": 2.04, "at 51° from c": 2.09}, "birefringence_at_long_wavelengths": 0.323, "birefringence_at_589_nm": 0.366, "abbe_number": 24, "onset_of_direct_absorption_at_1_per_μm_eV": 4.22, "onset_above_band_gap_eV": 0.44, "onset_of_direct_absorption_at_10_per_μm_eV": 4.63, "direct_absorption_at_589_nm_per_μm": 0, "efficiency_of_an_ideal_solar_cell_0.5_μm_thick_by_direct_absorption_percent": 0.0}, "structure": {"cell": {"a": 4.69, "b": 9.443, "c": 4.686, "beta": 102.51}, "sites": [["Li", "2a", 0, 0, 0], ["Li", "4g", 0, 0.2806, 0], ["Li", "4h", 0, 0.2092, 0.5], ["Au", "2d", 0, 0.5, 0.5], ["O", "8j", 0.2442, 0.3526, 0.7498]], "relaxed_in": "r²SCAN", "starting_structure": "a calculated one from the Materials Project"}, "ground_state": {"method": "r²SCAN", "program": "dft", "energy_above_hull_meV_per_atom": 0, "magnetic_order": "none"}, "notes_on_the_results": {"notes": ["Every transition is moved up by 1.35 eV, which makes the least direct gap 3.78 eV, as in HSE06. That is also its band gap.", "The transition across r²SCAN's least direct gap, at the zone-boundary point k = (0, 1, 0.5), is forbidden or nearly so: its Kane energy 2|p|²/m is under 0.01 eV. The first transition at that point whose mean Kane energy is 1 eV or more lies 1.88 eV higher.", "Direct absorption that is under 1 per μm, but can still matter in a thick piece, begins at the least direct gap of 3.78 eV.", "Some polarisation reaches 1 per μm at 4.18 eV, and at 4.45 eV all of them do, a spread of 0.27 eV. The first polarisation lies along b and the last at 29° from c, 90° apart.", "Up to 11 eV, the mean ε₂, smoothed by 0.1 eV, has peaks of 3.7 at 5.7 eV, 6.5 at 6.9 eV and 2.8 at 8.9 eV.", "Spin–orbit coupling, which is left out, widens the least direct gap by 0.05 eV, and may move the onsets by as much.", "In hindsight, the test on AgO probably shows no error of HSE06's."]}, "run_times": {"this_property": ["HSE06 single point (10 atoms, 96 k-points): 10 s on 16 vCPUs (Intel Xeon).", "r²SCAN single point with independent-particle optics (10 atoms, 192 k-points, 48-point k-mesh for the optics, 55 bands, k·p interpolation between the k-points): 38 s on 4 vCPUs (Intel Xeon).", "r²SCAN single point with independent-particle optics (10 atoms, 192 k-points, 1 k-point for the optics, 14 empty bands): 17 s on 4 vCPUs (Intel Xeon).", "Together these used 6.3 vCPU-minutes."]}}